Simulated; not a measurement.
{"formula": "Sr2Ni3AgSb4", "space_group": "P-4m2", "property": "Mössbauer parameters", "of": {"nucleus": "121Sb"}, "method": {"name": "r²SCAN", "program": "dft", "known_error": "In our tests its isomer shifts missed 16 measured ones by 0.5 mm/s on average, and its quadrupole couplings missed 83 measured ones of various elements, three of them Sb's, by 10% in the median."}, "notes": ["The parameters are for atoms at rest. Velocities are for the γ ray of 37.13 keV. The coupling is eQVzz, for the ground level's tabulated quadrupole moment Q of −543 mb (Stone, IAEA, INDC(NDS)-0833, 2021). A site's number counts its element's sites in the structure's order.", "The isomer shift is against InSb, from the density at the nucleus by a straight line that is fitted to the measured shifts of 16 sites. In our tests that line put InSb itself at +0.47 mm/s, and not at zero. How well it ranks similar crystals hasn't been tested.", "Spin–orbit coupling is left out, which can move the gradients at and beside Sb. In our tests it moved some heavy elements' by next to nothing, and Bi's in Bi₂Se₃ by over half."], "caution": "Some of these results are doubtful; see the notes after them.", "structure": {"cell": {"a": 4.565, "c": 10.47}, "sites": [["Sr", "2g", 0, 0.5, 0.2486], ["Ni", "1a", 0, 0, 0], ["Ni", "2g", 0, 0.5, 0.6149], ["Ag", "1b", 0.5, 0.5, 0], ["Sb", "1c", 0.5, 0.5, 0.5], ["Sb", "1d", 0, 0, 0.5], ["Sb", "2g", 0, 0.5, 0.8578]], "relaxed_in": "r²SCAN", "starting_structure": "a calculated one from the Alexandria database"}, "values": {"sites": {"Sb1": {"isomer_shift_mm_per_s": -0.04, "quadrupole_coupling_mm_per_s": 8.62, "Vzz_1e21_V_per_m2": -19.7, "asymmetry": 0, "Vzz_axis": "along c"}, "Sb2": {"isomer_shift_mm_per_s": -0.07, "quadrupole_coupling_mm_per_s": 8.76, "Vzz_1e21_V_per_m2": -20.0, "asymmetry": 0, "Vzz_axis": "along c"}, "Sb3": {"isomer_shift_mm_per_s": 1.44, "quadrupole_coupling_mm_per_s": 0.45, "Vzz_1e21_V_per_m2": -1.02, "asymmetry": 0.72, "Vzz_axis": "at right angles to c"}}, "mean_isomer_shift_mm_per_s": 0.69}, "ground_state": {"method": "r²SCAN", "program": "dft", "energy_above_hull_meV_per_atom": 56, "magnetic_order": "none"}, "notes_on_the_results": {"notes": ["At Sb3, a coarser mesh of k-points changes the quadrupole coupling by 0.04 mm/s.", "By Löwdin's projections, Sb1's valence shell holds 1.62 s and 3.51 p electrons, of which the p orbital along the axis of Vzz holds 1.32 electrons, and the two across it 1.09 each on average; Sb2's valence shell holds 1.62 s and 3.51 p electrons, of which the p orbital along the axis of Vzz holds 1.32 electrons, and the two across it 1.09 each on average; Sb3's valence shell holds 1.55 s and 3.87 p electrons, of which the p orbital along the axis of Vzz holds 1.30 electrons, and the two across it 1.28 each on average. These counts move charge from anions to cations, so they compare only between sites with like neighbours, and to about 0.03 electron. In our tests such counts followed large changes of a gradient, but not always those of about 10%. In a few test crystals an s electron was worth about −19 mm/s of shift, and a p electron +1."]}, "run_times": {"this_property": ["r²SCAN single point with electric field gradients, 2 runs (10 atoms): 21 s (864 k-points) and 36 s (1,800 k-points) on 16 vCPUs (AMD EPYC).", "r²SCAN single point (10 atoms, 384 k-points): 55 s on 4 vCPUs (AMD EPYC).", "Together these used 19 vCPU-minutes."]}}